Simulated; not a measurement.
{"formula": "Rb2U3TcO12", "space_group": "R-3m", "property": "Bader charges", "method": {"name": "r²SCAN, with Bader's analysis of the density", "program": "our DFT code", "known_error": "In our tests on over 100 crystals, our DFT code's and VASP's mean charges of an element differed by 0.01 e in the median, and by about 0.3 e at most, in perchlorates, where our DFT code's match a calculation with all the electrons."}, "notes": ["Sites are numbered by element in the order of the structure's list, and are given only where an element's atoms differ by 0.05 e or more.", "A Bader charge is not an oxidation state: in a salt it's usually smaller, and in an alloy it also counts how the atoms share the space.", "Our own script averages the atoms' charges, and gives any maximum of the density on a bond between two like atoms of a non-metal or metalloid to those atoms.", "The values leave out spin–orbit coupling.", "The remaining notes are on the crystal's structure and ground state.", "With spin–orbit coupling a gap in r²SCAN is usually too narrow, so it needn't be nearer the real one than the gap without.", "r²SCAN can choose the wrong magnetic order, or give one to a crystal that really has none."], "caution": "The crystal's structure or ground state is in some doubt; see the notes after the results.", "structure": {"cell": {"a": 7.867, "c": 18.056}, "sites": [["Rb", "6c", 0, 0, 0.3677], ["U", "9d", 0.5, 0, 0.5], ["Tc", "3a", 0, 0, 0], ["O", "18h", 0.1206, 0.8794, 0.9388], ["O", "18h", 0.1275, 0.8725, 0.1947]], "relaxed_in": "r²SCAN", "starting_structure": "a calculated one from the Alexandria database"}, "values": {"mean_charges_e": {"Rb": 0.93, "U": 3.02, "Tc": 2.26, "O": -1.1}, "charges_of_unlike_sites_e": {"O1": -1.07, "O2": -1.13}, "mean_basin_volumes_Å3": {"Rb": 31.8, "U": 14.3, "Tc": 10.4, "O": 16.7}}, "ground_state": {"method": "r²SCAN", "program": "our DFT code", "energy_above_hull_meV_per_atom": 43, "magnetic_order": "ferromagnetic", "kind_of_order_is_decided_in_this_method": false}, "notes_on_the_results": {"notes": ["The remaining notes are on the crystal's structure and ground state.", "The magnetic order is undecided, since the lowest states are too close to rank with confidence.", "The gap depends on the order: in r²SCAN and on the same k-points, another state, with opposed spins and no net moment, has a gap that is 0.06 eV wider.", "Without a U, the gap in r²SCAN of a compound with moments on an open d shell can be several times too narrow."]}, "run_times": {"this_property": ["Our DFT code, r²SCAN single point with Bader charges (18 atoms, 128 k-points, spin-polarised): 23 s on 16 vCPUs (Intel Xeon)."]}}